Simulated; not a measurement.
{"formula": "YSc2Ni", "space_group": "Pnma", "property": "orbital make-up of the electronic states", "method": {"name": "r²SCAN, with Löwdin's projections of the states", "program": "our DFT code", "known_error": "In our tests on 61 crystals, our DFT code and VASP agreed within 0.05 eV on a centre and 1 point on a share nine times in ten, but another choice of orbitals often changes a share by 10 to 60% of itself, and typically moves a centre by 0.1 eV, or by 0.3 for an early metal's d and 0.7 for a metal's p."}, "notes": ["Our DFT code projects the states on free atoms' orbitals, made orthogonal by Löwdin's method, and our own script averages over energy, so counts and shares are approximate.", "A shell's centre is the mean energy of the middle 80% of its filled states, over all its element's atoms, and its marks are the means around their 10% and 90% points. Its count includes its share of the bonds, so a formally empty shell has one too.", "Energies are from the Fermi level, and states are counted down to −12 eV, or −17 for Y 4d and Sc 3d. A shell may have gaps between its marks, so its centre is a mean and needn't be a level. Weight in a distant band can pull a mark far out, and the centre too.", "Densities of states are of both spins, and are converged to about 5%, except beside narrow peaks and in dips. Those at the Fermi level are averaged over about 0.1 eV, so beside a steep edge they take in its tail.", "The rest of the states lies in shells that aren't named, such as most elements' outer s, or in no orbital, as between the atoms. Most metals' empty p shells aren't projected on, so their neighbours' counts and shares take in part of that weight.", "The d shells of Y and Sc are wide enough to take in part of the neighbours' states, so their weight in the filled states and at the Fermi level can be too high."], "caution": "The crystal's structure or ground state is in some doubt; see the notes after the results.", "structure": {"cell": {"a": 6.498, "b": 9.365, "c": 5.927}, "sites": [["Y", "4c", 0.0291, 0.25, 0.13], ["Sc", "8d", 0.1705, 0.0638, 0.6779], ["Ni", "4c", 0.3925, 0.25, 0.9175]], "relaxed_in": "r²SCAN", "starting_structure": "a calculated one from the Alexandria database"}, "values": {"filled_shells": {"Y 4d": {"electrons_per_atom": 2.3, "centre_eV": -1.39, "lower_mark_eV": -3.0, "upper_mark_eV": -0.2}, "Sc 3d": {"electrons_per_atom": 1.8, "centre_eV": -1.2, "lower_mark_eV": -2.7, "upper_mark_eV": -0.2}, "Ni 3d": {"electrons_per_atom": 8.9, "centre_eV": -2.18, "lower_mark_eV": -2.6, "upper_mark_eV": -1.6}}, "states_at_the_fermi_level_per_eV_per_atom": 0.67, "mean_states_per_eV_per_atom_in_ranges_from_the_fermi_level": {"−1.5 to 0 eV": 0.84, "−0.3 to 0 eV": 1.22, "0 to 0.3 eV": 0.83, "0 to 1.5 eV": 1.2}, "shares_at_the_fermi_level_percent": {"Sc 3d": 49, "Y 4d": 25, "Ni 3d": 7, "the rest": 19}, "states_at_the_fermi_level_per_eV_per_atom_of_its_element": {"Y 4d": 0.67, "Sc 3d": 0.67, "Ni 3d": 0.18}}, "ground_state": {"method": "r²SCAN", "program": "our DFT code", "energy_above_hull_meV_per_atom": 23, "magnetic_order": "ferromagnetic", "kind_of_order_is_decided_in_this_method": false}, "notes_on_the_results": {"notes": ["Within 1.5 eV of the Fermi level the density of states, per eV and atom and averaged over about 0.1 eV, is highest (1.72) at +1.25 eV. Within 1.5 eV of the Fermi level it is lowest (0.47) at −1.25 eV.", "The remaining notes are on the crystal's structure and ground state.", "The magnetic order is undecided, since a rougher run with opposed spins, which are slight within the atomic spheres, ended near or below parallel spins and wasn't followed up. DFT often gives a metal weak moments that the real one lacks, so this one's may not be real."]}, "run_times": {"this_property": ["Our DFT code, r²SCAN single point with density of states (16 atoms, 144 k-points, 770-point k-mesh for the density of states, spin-polarised): 1.9 min on 16 vCPUs (AMD EPYC)."]}}